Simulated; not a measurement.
{"formula": "Al(SH)Se", "space_group": "Cm", "property": "spin–orbit splittings at the band edges", "method": {"name": "r²SCAN with spin–orbit coupling", "program": "dft", "known_error": "In our tests on 11 semiconductors with no atom heavier than tellurium, r²SCAN's split-off energies were typically 5% under the measured ones (in Carrier and Wei, arXiv:cond-mat/0403409), while its gaps are usually too narrow, and its spin splittings have had only one test against measurement (Sakano et al., arXiv:1205.3005)."}, "notes": ["The bands, and so the gap, were made self-consistent with spin–orbit coupling, with no atom moved.", "Coordinates of k are in the reciprocal axes of the conventional cell.", "The remaining notes are on the crystal's structure and ground state.", "The gap in r²SCAN+rVV10 is typically 20 to 30% too narrow, by our tests."], "values": {"r²SCAN_gap_without_the_coupling_eV": 2.56, "r²SCAN_gap_with_the_coupling_eV": 2.56, "valence_top_at": "Γ", "conduction_bottom_at": "near k = (0.96, 0, 0.31)", "valence_spin_splitting_meV": 0, "valence_spin_splitting_coefficient_α_eV_Å": 0.06, "conduction_spin_splitting_meV": 9}, "structure": {"cell": {"a": 6.553, "b": 3.809, "c": 6.486, "beta": 92.42}, "sites": [["Al", "2a", 0, 0, 0], ["H", "2a", 0.188, 0, 0.3685], ["Se", "2a", 0.6607, 0, 0.8341], ["S", "2a", 0.9827, 0, 0.3363]], "relaxed_in": "r²SCAN+rVV10", "starting_structure": "a calculated one from the Alexandria database"}, "ground_state": {"method": "r²SCAN+rVV10", "program": "dft", "energy_above_hull_meV_per_atom": 31, "magnetic_order": "none"}, "notes_on_the_results": {"notes": ["Without the coupling, neither edge is a threefold level that lies clear of the other bands, so no split-off energy is given.", "Spins at the valence edge: the band's two branches lie within 1 meV of each other. Near Γ they part by 2αk, with a linear coefficient α of 0.06 eV Å along [0 1 0] and next to nothing across it. The spins keep mostly to one axis, roughly along [3 0 1]. Their component along it makes up 100% of their squared length, with each direction of k weighted by its splitting squared. Rashba's pattern makes up 51% of the spins' squared length, with the same weights.", "Spins at the conduction edge: the band's two branches lie 9.4 meV apart. The edge lies 0.188 Å⁻¹ from the zone-boundary point k = (1, 0, −0.5), where time reversal makes them meet, and 42 meV lower than the band there. That is more than the splitting, so the edge has been moved by something else, and no linear coefficient describes it. Close to that point the band's branches part by 2αk, with α of 0.14 eV Å along [0 1 0] and next to nothing across it, which doesn't count as the edge's."]}, "run_times": {"this_property": ["r²SCAN single point, 2 runs (4 atoms): 6 s (108 k-points) and 13 s (480 k-points) on 4 vCPUs (Intel Xeon).", "r²SCAN single point with band energies, 3 runs (4 atoms, 108 k-points): from 6 s (bands at 10 k-points) to 10 s (bands at 195 k-points) on 4 vCPUs (Intel Xeon), summing to 23 s.", "r²SCAN+SOC single point with band energies (4 atoms, 108 k-points, with a search for the band edges over many further k-points): 11 s on 16 vCPUs (Intel Xeon).", "Together these used 5.7 vCPU-minutes."]}}